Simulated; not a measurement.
{"formula": "PtAu(SO4)2", "space_group": "C2/m", "property": "band gap and magnetic moments under pressure", "method": {"name": "r²SCAN, from cells of slightly less and more volume with the shape and atoms relaxed, at 0 K", "program": "dft", "known_error": "In our tests of r²SCAN on nine mostly stiff crystals without moments, the gap's dE/d ln V was on average 1.0 eV from the measured one and its dE/dP 7 meV per GPa, though a soft crystal's error per GPa can be many times that, and those tests say nothing of a magnet's slopes."}, "notes": ["The slopes leave out spin–orbit coupling, which can change them.", "The remaining notes are on the crystal's structure and ground state.", "With spin–orbit coupling a gap in r²SCAN is usually too narrow, so it needn't be nearer the real one than the gap without.", "The magnetic orders were compared without spin–orbit coupling, which is strong on Pt, and can change which is lowest.", "r²SCAN can choose the wrong magnetic order, or give one to a crystal that really has none."], "caution": "Some of these results are doubtful; see the notes after them.", "values": {"gap_slope_with_pressure_meV_per_GPa": -65.5, "gap_slope_with_log_volume_eV": 1.78, "least_direct_gap_slope_with_log_volume_eV": null, "log_moment_slope_with_log_volume": 0.12, "hydrostatic_bulk_modulus_GPa": 27.2}, "structure": {"cell": {"a": 8.718, "b": 5.131, "c": 8.217, "beta": 105.29}, "sites": [["Pt", "2a", 0, 0, 0], ["Au", "2c", 0, 0, 0.5], ["S", "4i", 0.3305, 0, 0.7973], ["O", "4i", 0.2368, 0, 0.6201], ["O", "4i", 0.2453, 0, 0.9262], ["O", "8j", 0.0625, 0.2645, 0.1878]], "relaxed_in": "r²SCAN", "starting_structure": "a calculated one from the Alexandria database"}, "ground_state": {"method": "r²SCAN", "program": "dft", "energy_above_hull_meV_per_atom": 83, "band_gap_eV": 0.71, "band_gap_with_spin_orbit_eV": 0.59, "magnetic_order": "antiferromagnetic"}, "notes_on_the_results": {"notes": ["With 2% less and more volume (steps of 0.02 in ln V), and the shape and atoms relaxed, in the same magnetic order, the pressure changes by +0.59 and −0.50 GPa, which is a bulk modulus of 27.2 GPa. Each 1% of volume changes a by 0.36%, b by 0.05% and c by 0.72%, and the angles too.", "The r²SCAN gap changes by −40 meV when squeezed and by +32 meV when stretched, so dE/d ln V is 1.78 eV and dE/dP is −65.5 meV per GPa.", "The least direct gap changes by −35 meV when squeezed and by +26 meV when stretched. Those make no single slope. The squeezed side alone gives a dE/d ln V of 1.75 eV and the stretched side 1.32, and neither counts as a result.", "The integral of the spin density's size, which is 0.08 μB per atom, changes by −0.28% when squeezed and by +0.20% when stretched, so d ln m/d ln V is 0.12.", "A small strain leads to a lower energy, so the structure may be unstable, and these results are for it with its symmetry kept.", "The remaining notes are on the crystal's structure and ground state.", "Without a U, the gap in r²SCAN of a compound with moments on an open d shell can be several times too narrow."]}, "run_times": {"this_property": ["r²SCAN relaxation in a fixed cell, 9 runs (24 atoms, 120 k-points, spin-polarised): from 40 s (4 steps) to 68 s (7 steps) on 16 vCPUs (AMD EPYC), summing to 8.0 min.", "r²SCAN single point with band energies, 3 runs (24 atoms, 120 k-points, bands at 55 k-points, spin-polarised): 29 to 34 s each on 16 vCPUs (AMD EPYC), summing to 96 s.", "Together these used 2.6 vCPU-hours."]}}